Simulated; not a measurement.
{"formula": "CaMnGe", "space_group": "P4/nmm", "property": "magnetocrystalline anisotropy and orbital moments", "method": {"name": "r²SCAN with spin–orbit coupling, in the projected form, by second variation", "program": "dft", "known_error": "On insulators with first-row d³ or high-spin d⁵ ions in our tests, it missed the measured anisotropy by up to 0.35 meV per magnetic atom. On eight of those in the DFT code, second variation missed by up to 0.13 meV, which was half of that crystal's measured value, and gave the wrong sign for one with a tiny anisotropy. r²SCAN has no unique form for spins that can tilt. On 60 random magnets with small cells, in the DFT code but with older PAW data and coarser k-meshes, the spin–orbit part in its multicollinear form, which we trust less, differed from the projected form's by a median of 21%, and had the other sign for 6. In the projected form, second variation came within 10% of self-consistent runs for 56 of the 58 of those that had both."}, "notes": ["In the calculated order, spins are opposed in all of the Mn–Mn pairs at 3.00 Å and in none at 4.24 Å. The real crystal's pattern can be another.", "The anisotropy is for 0 K, and includes the dipolar energy. We haven't tested the orbital moments against measurements.", "The remaining notes are on the crystal's structure and ground state.", "r²SCAN can choose the wrong magnetic order, or give one to a crystal that really has none."], "caution": "Some of these results are doubtful; see the notes after them.", "values": {"anisotropy_constant_MJ_per_m3": 0.38, "anisotropy_energy_meV_per_magnetic_atom": 0.15, "easy_axis": "c", "direction_is_clear_of_the_known_error": false, "orbital_moments_μB": {"spins along c": {"Mn": 0.015}, "spins along a": {"Mn": 0.013}}}, "structure": {"origin_choice": 2, "cell": {"a": 4.24, "c": 7.129}, "sites": [["Ca", "2c", 0.25, 0.25, 0.3333], ["Mn", "2a", 0.75, 0.25, 0], ["Ge", "2c", 0.25, 0.25, 0.782]], "relaxed_in": "r²SCAN", "starting_structure": "a measured one from the Crystallography Open Database"}, "measured": ["The measured direction of the moments is tilted 30° from c, by neutron diffraction (Welter et al., Solid State Communications, 1996).", "A measured direction is that of the real order, which may not be the calculated one, and can change with temperature."], "ground_state": {"method": "r²SCAN", "program": "dft", "energy_above_hull_meV_per_atom": 0, "magnetic_order": "antiferromagnetic"}, "notes_on_the_results": {"notes": ["Spin–orbit coupling is added to the collinear state by second variation. In r²SCAN the spin moments within atomic spheres are Mn ±3.91 μB. Without spin–orbit coupling, and on a rough k-mesh, the gap is about 0.3 eV.", "The easy axis comes out as c. Spins at right angles to it, along a, cost 0.152 meV per magnetic atom more, so K = 0.381 MJ/m³. In our tests on insulators semilocal functionals have missed by as much as this K, so which direction is easiest is in some doubt.", "In meV per magnetic atom, the energy along a less that along c is made of +0.088 from spin–orbit coupling in second variation and +0.065 from the dipolar fields between the atoms (without a sample's shape). Half the change in each element's spin–orbit energy is Ca +0.003, Mn +0.048, Ge +0.036. That splits what two elements cause together equally between them, and would add up to the first part if second order were exact.", "Orbital moments are means over a site's atoms, projected on orthogonalised (Löwdin) atomic orbitals, in second variation, and positive where parallel to the atom's spin.", "The dipolar part is summed over the spin density of the run without spin–orbit coupling. It leaves out each atom's field on itself, taking an atom to be all the points that lie nearest to it.", "In its projected form, r²SCAN sees the spin density only along the direction that is being tested, so a tilt of the spins away from that direction has no exchange field.", "The finest k-mesh has 784 points, with a smearing of 0.05 eV. The directions are compared by their free energies at that smearing. The PAW data and the cutoff, of 528 eV, are the defaults of the DFT code.", "The remaining notes are on the crystal's structure and ground state.", "Calculated moments can open a gap as narrow as this crystal's in one that is really a metal, as r²SCAN's do in TaSe₂, though a real gap may also be wider."]}, "run_times": {"this_property": ["r²SCAN single point (12 atoms, 98 k-points, spin-polarised): 18 s on 4 vCPUs (Intel Xeon).", "NumPy and SciPy, dipolar sum over the spin density: 6 s on 4 vCPUs (Intel Xeon).", "r²SCAN single point with force-theorem magnetic anisotropy, continued from the converged state, 2 runs (12 atoms, 98 k-points, spin-polarised): 76 s and 3.8 min (784-point k-mesh for the non-self-consistent bands) on 4 vCPUs (Intel Xeon).", "Together these used 22 vCPU-minutes."]}}